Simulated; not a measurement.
{"material": "amorphous Ti₄₆P₂₄Ta₁₅Zr₁₅", "nominal_atomic_percent": {"P": 24.0, "Ta": 15.0, "Ti": 46.0, "Zr": 15.0}, "how_its_cells_were_made": "The learned potential PET-MAD-S 1.6 cooled 6 melts of about 100 atoms (starting temperature 2500 to 2900 K) at 27 to 32 K/ps, with its pressure corrected to DFT's, to 45% of their starting temperature, and then to 300 K in a few ps. VASP, in r²SCAN at one k-point, without spin, then relaxed each glass's atoms and volume at 0 K. So fast a quench leaves more disorder than a real glass has, and the composition may really crystallise or unmix.", "cell": "Number 3 of 6. One cell's values scatter about the glass's.", "atoms_in_the_cell": {"P": 23, "Ta": 15, "Ti": 45, "Zr": 15}, "structure": {"method": "A learned potential's quench, relaxed in r²SCAN by VASP.", "cubic_cell_side_angstrom": 11.852, "positions_angstrom": {"P": [[3.76, 7.62, 4.45], [2.28, 2.41, 1.88], [2.55, 6.97, 7.75], [3.48, 6.22, 1.6], [0.54, 5.17, 11.01], [7.07, 11.24, 9.27], [10.68, 1.68, 11.54], [7.9, 5.85, 4.37], [6.39, 8.74, 2.31], [11.14, 6.1, 2.39], [7.49, 11.18, 4.42], [5.71, 5.53, 10.26], [4.5, 10.27, 0.03], [0.91, 9.87, 1.19], [9.62, 11.04, 7.96], [7.94, 0.14, 0.95], [8.09, 3.85, 1.42], [3.45, 11.07, 3.56], [4.52, 10.35, 6.84], [5.65, 2.93, 7.69], [8.31, 7.63, 11.2], [9.71, 2.87, 7.46], [11.82, 9.0, 4.71]], "Ta": [[3.56, 3.04, 6.13], [1.67, 0.34, 8.61], [2.22, 9.53, 10.85], [5.06, 9.75, 9.36], [0.13, 10.97, 6.43], [5.75, 4.77, 0.87], [7.95, 8.53, 4.25], [9.91, 8.93, 6.64], [2.43, 9.48, 8.1], [5.56, 6.58, 3.27], [5.83, 3.0, 10.21], [10.83, 8.61, 2.34], [11.7, 2.0, 2.06], [6.64, 3.82, 3.46], [3.98, 2.5, 0.23]], "Ti": [[7.72, 4.52, 8.37], [7.78, 1.57, 8.43], [3.32, 2.66, 8.97], [9.72, 4.21, 3.33], [9.29, 11.52, 10.65], [2.44, 9.36, 5.29], [10.44, 4.11, 9.68], [1.39, 7.33, 0.58], [3.42, 0.26, 10.45], [5.35, 9.73, 4.46], [6.73, 7.32, 9.01], [0.46, 7.6, 6.68], [5.84, 11.19, 2.21], [6.06, 0.28, 11.2], [1.41, 7.18, 3.53], [8.47, 3.68, 5.57], [10.74, 5.05, 6.95], [8.29, 2.33, 11.29], [6.19, 2.02, 1.51], [4.37, 5.13, 8.18], [0.92, 11.08, 3.47], [1.72, 2.3, 4.2], [2.79, 5.68, 5.69], [1.41, 4.87, 8.49], [3.77, 4.19, 3.1], [0.83, 2.66, 7.11], [9.92, 10.57, 4.12], [2.68, 11.84, 1.25], [10.54, 6.66, 11.79], [1.28, 4.66, 1.65], [5.03, 0.53, 8.19], [10.49, 11.41, 1.48], [10.95, 9.18, 11.39], [10.22, 6.89, 4.63], [9.08, 0.66, 6.13], [7.95, 6.94, 6.59], [8.53, 9.3, 9.48], [0.43, 11.66, 11.22], [11.59, 9.9, 9.0], [3.83, 7.38, 9.71], [0.81, 7.33, 9.64], [4.17, 1.56, 3.43], [8.1, 5.17, 11.04], [8.47, 9.52, 1.09], [10.48, 4.07, 0.71]], "Zr": [[4.96, 7.82, 6.77], [10.94, 1.18, 8.92], [9.8, 6.89, 8.89], [2.88, 0.31, 5.93], [5.64, 7.73, 0.05], [1.27, 2.59, 11.05], [0.42, 4.66, 4.64], [3.2, 5.03, 11.06], [10.99, 1.71, 4.84], [8.51, 1.51, 3.14], [6.26, 1.45, 5.49], [3.49, 8.92, 2.13], [8.28, 6.54, 1.87], [5.85, 4.9, 5.9], [7.18, 10.22, 6.87]]}}, "density": {"method": "The volume that VASP's r²SCAN gave after the learned potential's quench.", "known_error": "Against 31 measured amorphous metals it was 3% high on average, and its root-mean-square error in a change was 9%.", "g_per_cm3": 6.93}, "resistivity": {"method": "Calculated by the Kubo–Greenwood formula, in r²SCAN without spin, by our plane-wave PAW DFT code, at 500 eV on a shifted 3×3×3 mesh. The formula's delta function is broadened to a half-width of 0.1 eV at 1/e of its height. The conductivity is averaged over the axes. The structure is VASP's relaxed one, with no thermal motion, so the temperature enters only by the Fermi function. Spin–orbit coupling, localisation beyond the cell, and a real sample's impurities, voids and surfaces are left out.", "known_error": "It narrowly missed our bar on 93 measured amorphous metals with under 40% of Mn, Fe and Co. It was about 10% low on average, and the root-mean-square error of the logarithm was 26% (32% among films), against 53% for one constant. By a split made afterwards, the 71 that are based on transition metals give 21% against 28%, with 83% of clearly different pairs in the right order, where our bar is 85%. All ten that measure over 300 µΩ cm came out at 0.4 to 0.7 of that. Only one of the 93 held nitrogen, and none was a boride or phosphide of an early transition metal.", "cautions": ["Some of these results are doubtful; see the notes after them."], "at_300_k_microohm_cm": 186.0, "at_other_broadenings_microohm_cm": {"0.05 eV": 191.0, "0.2 eV": 182.0, "0.4 eV": 179.0}, "notes_on_the_results": {"cautions": ["In this cell, the program found no broadening at which the conductivity is level at 300 K.", "Among the checked alloys that were calculated at 100 to 200 µΩ cm, one constant did as well as this method (22%), so a small difference from another such alloy may not be real."]}}, "density_of_states": {"method": "Our sums over the same levels, in r²SCAN without spin, by our plane-wave PAW DFT code, each broadened by exp(−x²/s²) with s = 0.15 eV, and counting both spins.", "known_error": "It wasn't checked against measurements. A measured Sommerfeld coefficient is larger than the bare one, by the electrons' coupling to vibrations and spins.", "at_the_fermi_level_per_ev_and_atom": 0.85}, "run_times": ["r²SCAN ground state and Kubo–Greenwood sums in our DFT code (98 atoms): 304 s on 16 vCPUs (AMD EPYC)."]}